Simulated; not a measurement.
{"series": "X• + H₂O → X–OH + H (X is the site's own atom), at the dangling bond that H124 leaves in a stack of SiO₂ on Si(110), and in stacks of the same bonding, by the channel's share of Ge", "what_changes": "the channel's share of Ge", "about": "These values are gathered from the members' own records, and the series may have further members that aren't given here. A pair of members is compared in the methods that have both. The methods disagree on it if two put it in opposite orders, each by more than any stated margin, and it's otherwise too close to tell if one is within that margin. Signs are counted likewise. A percentage is null where the mean size is within the margin. Agreement between methods doesn't show that they're right.", "quantities": [{"quantity": "the reverse barrier, in eV", "methods_and_checks": ["Plane-wave PAW DFT, with waves that fade out about a cutoff of 510 eV and end at 561, the one k-point (¼, ¼, ¼) and 0.01 eV of Gaussian smearing. A learned potential proposed each route, and r²SCAN and HSE06 each relaxed its ends and its elastic band, unless a member's note says otherwise. The other hybrids are single points on HSE06's path, and the other functionals on r²SCAN's. Each member has its own lowest route, so the partner atoms can differ, as well as what the series changes. A route has a start and an end. Each is this route's own local minimum, with the reactants or the products side by side, and their lowest form can lie well under it. A site alone was relaxed once from the clean stack's structure, with no search for lower forms. Against 10 measured activation energies of H₂'s reaction with dangling bonds and of the H's loss, with zero-point terms, HSE06 was 0.35 eV off on average (16% of their size). That missed our marks, but beat predicting no change between like cases. The others' mean misses were: HISS 0.36 eV (17%), r²SCAN 0.39 eV (18%). At the Si and Ge of a channel, its barriers counted from H₂ in the gas were on average 0.33 eV too low (21%), and its energies to free an H atom 0.48 eV too high (18%). Some of the measured barriers count from H₂ dissolved in the oxide, which could move that first error by 0.1 eV (6%) either way. Those are all in Si, SiGe, SiC or SiO₂, and no other material's, passivant's or step's energy was checked."], "members": [{"member": "0%: a dangling bond on Si, backed by three Si (a centre of the Pb family), with Si", "note": "In HSE06 and r²SCAN the step between the relaxed ends differs from its name, as Si8–O232 is bonded at both ends. In HSE06 and r²SCAN the H that is given off ends bonded to Si19, and not as a free atom. In r²SCAN another route's end, with the products placed otherwise, lies 0.13 eV under this one's, so the barrier from there is that much higher.", "HSE06": 0.56, "HISS": 0.63, "LC-ωPBE": 0.57, "r²SCAN": 0.59, "r²SCAN+rVV10": 0.57, "RPBE": 0.51}, {"member": "25%: a dangling bond on Si, backed by three Si (a centre of the Pb family), with Si₀.₇₅Ge₀.₂₅", "note": "In HSE06 and r²SCAN the step between the relaxed ends differs from its name, as Si8–O232 is bonded at both ends. In HSE06 and r²SCAN the H that is given off ends bonded to Si19, and not as a free atom. In r²SCAN another route's end, with the products placed otherwise, lies 0.10 eV under this one's, so the barrier from there is that much higher.", "HSE06": 0.6, "HISS": 0.67, "LC-ωPBE": 0.61, "r²SCAN": 0.63, "r²SCAN+rVV10": 0.61, "RPBE": 0.54}], "agreement": {"margin": 0.05, "all methods": {"on_each_member's_sign": {"agree": 2, "disagree": 0}, "on_each_pair's_order": {"agree": 0, "disagree": 0, "too_close_to_tell": 1}}, "HISS against HSE06": {"on_each_member's_sign": {"agree": 2, "disagree": 0}, "on_each_pair's_order": {"agree": 0, "disagree": 0, "too_close_to_tell": 1}, "mean_difference": 0.07, "mean_absolute_difference_as_percent_of_the_mean_size": 12.1, "mean_absolute_difference_in_changes_between_members_as_percent_of_their_mean_size": null}, "LC-ωPBE against HSE06": {"on_each_member's_sign": {"agree": 2, "disagree": 0}, "on_each_pair's_order": {"agree": 0, "disagree": 0, "too_close_to_tell": 1}, "mean_difference": 0.01, "mean_absolute_difference_as_percent_of_the_mean_size": 1.7, "mean_absolute_difference_in_changes_between_members_as_percent_of_their_mean_size": null}, "r²SCAN against HSE06": {"on_each_member's_sign": {"agree": 2, "disagree": 0}, "on_each_pair's_order": {"agree": 0, "disagree": 0, "too_close_to_tell": 1}, "mean_difference": 0.03, "mean_absolute_difference_as_percent_of_the_mean_size": 5.2, "mean_absolute_difference_in_changes_between_members_as_percent_of_their_mean_size": null}, "r²SCAN+rVV10 against HSE06": {"on_each_member's_sign": {"agree": 2, "disagree": 0}, "on_each_pair's_order": {"agree": 0, "disagree": 0, "too_close_to_tell": 1}, "mean_difference": 0.01, "mean_absolute_difference_as_percent_of_the_mean_size": 1.7, "mean_absolute_difference_in_changes_between_members_as_percent_of_their_mean_size": null}, "RPBE against HSE06": {"on_each_member's_sign": {"agree": 2, "disagree": 0}, "on_each_pair's_order": {"agree": 0, "disagree": 0, "too_close_to_tell": 1}, "mean_difference": -0.055, "mean_absolute_difference_as_percent_of_the_mean_size": 9.5, "mean_absolute_difference_in_changes_between_members_as_percent_of_their_mean_size": null}}}, {"quantity": "the top's height over the separated reactants, with the site neutral, any molecule in the gas and any carrier at the band edge of the material that each member names, in eV", "methods_and_checks": ["Plane-wave PAW DFT, with waves that fade out about a cutoff of 510 eV and end at 561, the one k-point (¼, ¼, ¼) and 0.01 eV of Gaussian smearing. A learned potential proposed each route, and r²SCAN and HSE06 each relaxed its ends and its elastic band, unless a member's note says otherwise. The other hybrids are single points on HSE06's path, and the other functionals on r²SCAN's. Each member has its own lowest route, so the partner atoms can differ, as well as what the series changes. A route has a start and an end. Each is this route's own local minimum, with the reactants or the products side by side, and their lowest form can lie well under it. A site alone was relaxed once from the clean stack's structure, with no search for lower forms. Against 10 measured activation energies of H₂'s reaction with dangling bonds and of the H's loss, with zero-point terms, HSE06 was 0.35 eV off on average (16% of their size). That missed our marks, but beat predicting no change between like cases. The others' mean misses were: HISS 0.36 eV (17%), r²SCAN 0.39 eV (18%). At the Si and Ge of a channel, its barriers counted from H₂ in the gas were on average 0.33 eV too low (21%), and its energies to free an H atom 0.48 eV too high (18%). Some of the measured barriers count from H₂ dissolved in the oxide, which could move that first error by 0.1 eV (6%) either way. Those are all in Si, SiGe, SiC or SiO₂, and no other material's, passivant's or step's energy was checked."], "members": [{"member": "0%: a dangling bond on Si, backed by three Si (a centre of the Pb family), with Si", "note": "In HSE06 and r²SCAN the step between the relaxed ends differs from its name, as Si8–O232 is bonded at both ends. In HSE06 and r²SCAN the H that is given off ends bonded to Si19, and not as a free atom. In r²SCAN another route's end, with the products placed otherwise, lies 0.13 eV under this one's, so the barrier from there is that much higher.", "HSE06": 1.33, "HISS": 1.38, "LC-ωPBE": 1.4, "r²SCAN": 1.06, "r²SCAN+rVV10": 0.85, "RPBE": 1.72}, {"member": "25%: a dangling bond on Si, backed by three Si (a centre of the Pb family), with Si₀.₇₅Ge₀.₂₅", "note": "In HSE06 and r²SCAN the step between the relaxed ends differs from its name, as Si8–O232 is bonded at both ends. In HSE06 and r²SCAN the H that is given off ends bonded to Si19, and not as a free atom. In r²SCAN another route's end, with the products placed otherwise, lies 0.10 eV under this one's, so the barrier from there is that much higher.", "HSE06": 1.3, "HISS": 1.37, "LC-ωPBE": 1.41, "r²SCAN": 1.03, "r²SCAN+rVV10": 0.82, "RPBE": 1.67}], "agreement": {"margin": 0.05, "all methods": {"on_each_member's_sign": {"agree": 2, "disagree": 0}, "on_each_pair's_order": {"agree": 0, "disagree": 0, "too_close_to_tell": 1}}, "HISS against HSE06": {"on_each_member's_sign": {"agree": 2, "disagree": 0}, "on_each_pair's_order": {"agree": 0, "disagree": 0, "too_close_to_tell": 1}, "mean_difference": 0.06, "mean_absolute_difference_as_percent_of_the_mean_size": 4.6, "mean_absolute_difference_in_changes_between_members_as_percent_of_their_mean_size": null}, "LC-ωPBE against HSE06": {"on_each_member's_sign": {"agree": 2, "disagree": 0}, "on_each_pair's_order": {"agree": 0, "disagree": 0, "too_close_to_tell": 1}, "mean_difference": 0.09, "mean_absolute_difference_as_percent_of_the_mean_size": 6.8, "mean_absolute_difference_in_changes_between_members_as_percent_of_their_mean_size": null}, "r²SCAN against HSE06": {"on_each_member's_sign": {"agree": 2, "disagree": 0}, "on_each_pair's_order": {"agree": 0, "disagree": 0, "too_close_to_tell": 1}, "mean_difference": -0.27, "mean_absolute_difference_as_percent_of_the_mean_size": 20.5, "mean_absolute_difference_in_changes_between_members_as_percent_of_their_mean_size": null}, "r²SCAN+rVV10 against HSE06": {"on_each_member's_sign": {"agree": 2, "disagree": 0}, "on_each_pair's_order": {"agree": 0, "disagree": 0, "too_close_to_tell": 1}, "mean_difference": -0.48, "mean_absolute_difference_as_percent_of_the_mean_size": 36.5, "mean_absolute_difference_in_changes_between_members_as_percent_of_their_mean_size": null}, "RPBE against HSE06": {"on_each_member's_sign": {"agree": 2, "disagree": 0}, "on_each_pair's_order": {"agree": 0, "disagree": 0, "too_close_to_tell": 1}, "mean_difference": 0.38, "mean_absolute_difference_as_percent_of_the_mean_size": 28.9, "mean_absolute_difference_in_changes_between_members_as_percent_of_their_mean_size": null}}}]}